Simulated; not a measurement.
{"formula": "PtSn", "space_group": "P6_3/mmc", "property": "the formation energy and the cohesive energy", "method": {"name": "the RPA on formation and cohesion, starting from the crystal as relaxed in r²SCAN", "program": "VASP 6.6.1", "as_run": ["VASP calculated the energy by the RPA, with exact exchange, on r²SCAN's orbitals, for the structure that r²SCAN relaxed, and moved no atom."], "by_quantity": ["formation energy: RPA; from white Sn", "cohesive energy: RPA"], "in_general": "Exact exchange plus correlation in the random-phase approximation (RPA), on r²SCAN's orbitals, for the relaxed crystal, its elements and most free atoms, without vibrations. It takes metals and magnets. In our tests it missed 41 measured formation enthalpies by 0.05 eV per atom on average, and r²SCAN by 0.07. Twelve light insulators' cohesive energies were 0.1 to 0.4 eV per atom below the measurements in Goldzak et al. (2022). VASP gives the exchange and correlation energies. In a second check, our DFT code repeats them for the crystal and most elements, but no free atom. Our own scripts combine and extrapolate runs with several cutoffs, k-meshes, boxes and frozen cores.", "caveats": ["The error is judged from the changes with the k-mesh and from tests against a second program. The cohesive energy's error also has an allowance for the free atoms, which is largest, and partly a guess, for an open d shell. Both errors leave out the RPA's own error.", "The RPA's orbitals, r²SCAN's and not PBEsol's, were chosen here partly because they matched measured energies and volumes slightly better, in tests that may have included this crystal."]}, "notes": ["VASP calculated the energy by the RPA, with exact exchange, on r²SCAN's orbitals, for the structure that r²SCAN relaxed, and moved no atom.", "The error is judged from the changes with the k-mesh and from tests against a second program. The cohesive energy's error also has an allowance for the free atoms, which is largest, and partly a guess, for an open d shell. Both errors leave out the RPA's own error. Between two forms of one formula the elements cancel, which usually leaves an error of 0.01 to 0.025 eV per atom. The calculations went as far as 96 k-points for PtSn."], "values": {"formation_energy_by_the_RPA_in_eV_per_atom": "-0.66 (from white Sn)", "cohesive_energy_by_the_RPA_in_eV_per_atom": 5.08}, "structure": {"cell": {"a": 4.137, "c": 5.475}, "sites": [["Pt", "2a", 0, 0, 0], ["Sn", "2c", "1/3", "2/3", 0.25]], "relaxed_in": "r²SCAN", "starting_structure": "a measured one from the Crystallography Open Database"}, "notes_on_the_results": {"notes": ["Formation energy by the RPA: −0.66 ± 0.03 eV per atom, from fcc Pt (space group Fm-3m) and white Sn (space group I4_1/amd), whose energies were found beforehand. Solid Pt and Sn are as r²SCAN+rVV10 relaxed them.", "r²SCAN itself gives a formation energy of −0.607 eV per atom, from grey Sn (space group Fd-3m). From the RPA's forms of the elements it would give about −0.67.", "Cohesive energy by the RPA: 5.08 ± 0.14 eV per atom, from free atoms, without zero-point motion. For comparison, it gives 5.6 ± 0.3 for fcc Pt and 3.28 for white Sn, in eV per atom.", "r²SCAN itself gives a cohesive energy of 5.08 eV per atom. All of these leave out spin–orbit coupling, which lowers a free atom of Pt or Sn, whose shell is open. That alone would make a measured cohesive energy lower, by up to about 0.42 eV per atom."], "on_the_method": {"uncertainty_of_the_calculation": {"formation energy": "0.03 eV per atom", "cohesive energy": "0.14 eV per atom"}}}, "run_times": {"this_calculation": ["Choice of k-meshes: 1 s on 4 vCPUs (AMD EPYC).", "VASP, r²SCAN ground state (4 atoms, 3,888 k-points): 1.9 min on 16 vCPUs (AMD EPYC).", "VASP, RPA@r²SCAN total energy with its ground state (4 atoms, 18 k-points, 400 eV cutoff, all bands, 267 eV response cutoff): 6.8 min on 32 vCPUs (Intel Xeon).", "VASP, EXX@r²SCAN energy with its ground state, 2 runs (4 atoms, 18 k-points): 40 to 45 s each on 16 vCPUs (AMD EPYC).", "VASP, RPA@r²SCAN total energy at reduced cutoffs with its ground state, 2 runs (4 atoms, 320 eV cutoff, bands to 188 eV, 128 eV response cutoff): 79 s (18 k-points) and 3.5 min (45 k-points) on 16 vCPUs.", "VASP, RPA@r²SCAN total energy at reduced cutoffs with its ground state (4 atoms, 96 k-points, 320 eV cutoff, bands to 188 eV, 128 eV response cutoff): 5.8 min on 32 vCPUs (Intel Xeon).", "Together these used 8.9 vCPU-hours."]}}